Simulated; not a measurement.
{"fragment": "CH3CCHC(CH2)O", "formula": "C5H6O", "face": "NiAl(100)", "about": "Part of a network of reactions for the thermal atomic layer deposition of NiAl on itself. The slab was cut from the crystal at rev-vdW-DF2's lattice (a = 2.881 Å), and is 8.6 Å thick, with its lowest 57% of atoms held and Al outermost. In rev-vdW-DF2 its surface energy is 26% above that of the lowest face that was tried, (110), at chemical potentials midway between those of the film's equilibria with its two neighbouring solids. In rev-vdW-DF2's tests of this slab with Cl, CO and an adatom, a finer k-mesh than the energies' moved an energy of adsorption by up to 0.02 eV (1.4%), a wider cell (where the site was the same) by 0.007 eV (0.4%), and more held layers by 0.03 eV (1.9%), where the percentages are of those energies' mean size.", "method": "Plane-wave PAW DFT. rev-vdW-DF2 made the structures and vibrations, from starts that learned potentials proposed, and r²SCAN+rVV10, optB88-vdW and RPBE are single points on those structures. optB88-vdW is close kin to rev-vdW-DF2, so their agreement shows little, and RPBE has no dispersion, so it binds large fragments too weakly. A star marks what is adsorbed. Each fragment is alone in its cell on a clean face, where a film that grows is crowded and rough. Energies are electronic, with no zero-point energy unless they say so. The slab is Al48Ni36, with its lowest 48 atoms held, in a cell of 1.00 nm² by 25 Å, with a dipole correction. Its k-mesh is 2×2 shifted for structures and 3×3 shifted for energies, which are extrapolated from a Gaussian smearing of 0.2 eV. Each energy had a search for lower electronic states. rev-vdW-DF2's also tested for a magnet, and the other methods have spin only where it found one. Free molecules and solids were relaxed in rev-vdW-DF2 too, in cells and meshes of their own, and each method has one cutoff for them and the slab. Atoms count as bonded within 1.22 times the sum of their covalent radii plus 0.1 Å, and hollows of different stacking aren't told apart. Wavenumbers are with the slab held still, so by the reduced mass the stretch of a bond to one of its atoms is too low, by up to about half where that atom is much the lighter.", "search": "The learned potential PET-MAD relaxed 112 starts, which were made by docking it at random sites. It then tried 96 changes to the lowest. Another learned potential relaxed 144 more starts. DFT relaxed 4 of the proposed structures.", "known_errors": ["Against 9 binding energies of H, O and small molecules on Ru, Rh and Ir, derived from measurements, the mean absolute error was 0.33 eV (29% of the mean size) in rev-vdW-DF2, 0.49 (43%) in r²SCAN+rVV10, 0.33 (29%) in optB88-vdW and 0.29 (25%) in RPBE. In rev-vdW-DF2, all of them were too strong. RPBE's error is mostly that of NH₃ and two alkanes, which it binds too weakly or not at all. In rev-vdW-DF2, 7 differences between them of over 0.2 eV (0.61 on average) were 25% off, and 100% had the right sign. So rev-vdW-DF2 missed our pass mark (0.2 eV and 25%, with differences under 50% off and 85% right in sign). Trends between faces are barely tested. No measured case had a halogen, a precursor or a large ligand, or was on Mo or a compound.", "A random 75 early fragments were searched again, about three times as hard and from another seed. In rev-vdW-DF2 that found a state over 0.1 eV lower (3% of a mean formation energy) in 6 of them, by at most 0.8 eV. The larger ones among them had had about 50 to 65 starts on PET-MAD, where later ones have 112."], "first_starts_that_became_something_else_on_PET-MAD": {"cyclo[C(CH2)(O)C(CH3)CH]*": 1, "cyclo[C(CH3)CH2C(O)CH]*": 1, "CH3CCC(CH2)O* + H*": 1}, "formation_energy_eV": {"reaction": "5 CH4(g) + H2O(g) → CH3CCHC(CH2)O* + 8 H2(g)", "rev-vdW-DF2": 2.89, "r²SCAN+rVV10": 3.43, "optB88-vdW": 2.68, "RPBE": 4.84, "range": "2.16 eV, 62% of their mean size (0.75 eV without RPBE)", "signs": "agree"}, "in_rev-vdW-DF2": {"bonded": "C to 1 Al (×2); O to 2 Al; C to 2 Al", "bonds_to_the_slab_Å": {"C1–Al(s)": [2.13], "O5–Al(s)": [1.91, 2.11], "C6–Al(s)": [2.21], "C8–Al(s)": [2.04, 2.04]}, "own_bonds_Å": {"C1–C4": 1.45, "C4–O5": 1.35, "C4–C6": 1.44, "C6–C8": 1.54, "C8–C9": 1.53}, "bader_charge_e": -2.98, "bader_charges_e": {"C1": -0.52, "C4": 0.52, "O5": -1.41, "C6": -0.44, "C8": -1.18, "C9": 0.03}, "work_function_eV": {"clean": 4.22, "with_it": 3.93}, "largest_move_of_a_slab_atom_Å": 0.5, "wavenumbers_cm-1": "121 150 169 195 231 250 300 337 368 426 492 541 619 660 704 746 877 901 928 994 1002 1024 1064 1146 1260 1329 1347 1416 1419 1435 2880 2925 2935 2940 2976 3048", "poses_and_their_eV_above_it_on_the_structures_mesh": [["C to 1 Al (×3); O to 1 Al; C to 2 Al", -0.01], ["C to 1 Al (×2); O to 2 Al; C to 2 Al", 0.0], ["C to 1 Al (×3); O to 1 Al; C to 2 Al", 0.2], ["C to 1 Al (×2); O to 1 Al; C to 2 Al", 0.4]], "structure_Å": "C1 0.00 0.00 2.11; H2 -0.94 0.24 2.61; H3 0.86 0.51 2.57; C4 0.22 -1.41 1.91; O5 1.44 -1.76 1.44; C6 -0.76 -2.46 1.88; H7 -1.61 -2.29 2.56; C8 -0.25 -3.89 1.64; C9 0.38 -4.47 2.90; H10 0.88 -5.44 2.70; H11 -0.37 -4.66 3.69; H12 1.14 -3.80 3.34; Al(s) -0.05 0.69 0.10; Al(s) 0.93 -3.29 0.08; Al(s) 2.35 -0.93 -0.02; Al(s) -1.59 -1.77 -0.05; Al(s) -0.88 -5.24 0.24"}, "run_times": ["a search for a fragment's poses with the learned potential PET-MAD (96 atoms): 777 s on 16 vCPUs (AMD EPYC).", "relaxations with a learned potential, and not DFT (96 atoms): 28 s on one shared H100.", "rev-vdW-DF2 relaxation of a slab, 5 runs (84 to 96 atoms): 53 to 218 s each on 16 vCPUs (Intel Xeon).", "rev-vdW-DF2 single point on a slab, with a search for lower electronic states, 4 runs (84 to 96 atoms): 25 to 516 s each on 16 vCPUs (AMD EPYC, Intel Xeon).", "r²SCAN+rVV10 single point on a slab, with a search for lower electronic states, 2 runs (84 to 96 atoms): 169 to 214 s each on 16 vCPUs (AMD EPYC, Intel Xeon).", "optB88-vdW single point on a slab, with a search for lower electronic states, 2 runs (84 to 96 atoms): 37 to 92 s each on 16 vCPUs (AMD EPYC, Intel Xeon).", "RPBE single point on a slab, with a search for lower electronic states, 2 runs (84 to 96 atoms): 58 to 69 s each on 16 vCPUs (Intel Xeon).", "rev-vdW-DF2 force constants of an adsorbate by finite differences in the DFT code, 2 runs (96 atoms): 581 to 1,304 s each on 16 vCPUs (AMD EPYC, Intel Xeon)."]}